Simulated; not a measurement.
{"formula": "AgZn6Al5", "space_group": "C2/m", "property": "relaxed structure and formation energy", "method": {"name": "r²SCAN", "program": "dft", "known_error": "On alloys and other crystals with few anions or none in our tests, it missed measured formation enthalpies by 0.05 eV per atom and volumes by 1.5% on average. Its competing phases and elements may have used any of our builds. Put on one zero, their energies agreed within 0.13 meV per atom in nine of ten, but about one magnetic run in fifty ended in another state."}, "notes": ["A learned potential took the relaxation's first steps, and DFT finished it. No distortion of lower symmetry was looked for, except any that an order of spins or orbitals brings, so the crystal may be unstable against one.", "The hull is built from a list of measured and predicted phases of these elements, in the same method. Most of those were relaxed by a learned potential and then loosely by DFT, which in a few left the potential's cell as it was.", "In our tests the cohesive energies of 22 transition metals missed by 0.4 eV per atom on average, and a compound carries its elements' errors in proportion.", "The states at the Fermi level are averaged over about 0.1 eV.", "A label such as Zn1 counts that element's sites, in the structure's order.", "The formation energy is relative to fcc Ag, hcp Zn and fcc Al.", "Our list of phases has no other structure of this formula, so none was compared."], "values": {"formation_energy_eV_per_atom": 0.031, "energy_above_hull_meV_per_atom": 47, "cohesive_energy_eV_per_atom": 2.44, "band_gap_eV": 0.0, "states_at_fermi_level_per_eV_per_atom": 0.27, "unenhanced_sommerfeld_coefficient_mJ_per_K2_per_mol_of_atoms": 0.64, "density_g_per_cm3": 5.72, "volume_Å3_per_atom": 15.38, "magnetic_order": "none", "dimensions_of_bonding": 3, "is_polar": false, "nearest_neighbours_Å": {"Zn–Al": 2.72, "Ag–Zn": 2.75}, "neighbours": {"Ag": "6 Zn (2 at 2.75 and 4 at 2.81 Å) and 6 Al (4 at 2.80 and 2 at 2.83 Å) [cuboctahedron]", "Zn1": "5 Al (1 at 2.72, 2 at 2.74 and 2 at 2.81 Å), 1 Ag at 2.75 Å and 6 Zn (2 at 2.81, 2 at 2.82 and 2 at 2.83 Å) [cuboctahedron]", "Zn2": "5 Al at 2.74 to 2.79 Å, 6 Zn at 2.74 to 2.87 Å and 1 Ag at 2.81 Å [cuboctahedron]", "Al1": "6 Zn (2 at 2.72 and 4 at 2.76 Å) and 6 Al (4 at 2.81 and 2 at 2.86 Å) [cuboctahedron]", "Al2": "6 Zn (4 at 2.74 and 2 at 2.79 Å), 5 Al (4 at 2.81 and 1 at 2.87 Å) and 1 Ag at 2.83 Å [cuboctahedron]", "Al3": "6 Zn (2 at 2.74, 2 at 2.75 and 2 at 2.81 Å), 2 Ag at 2.80 Å and 4 Al (1 at 2.80, 2 at 2.81 and 1 at 2.86 Å) [cuboctahedron]"}, "lowest_mixture_of_other_formulas": [{"formula": "AgZn5", "space_group": "P-62m", "share_of_atoms": 0.5, "formation_energy_eV_per_atom": -0.032, "structure_is_from": "OQMD"}, {"formula": "Al", "share_of_atoms": 0.417}, {"formula": "Zn", "share_of_atoms": 0.083}], "energy_above_that_mixture_meV_per_atom": 47}, "structure": {"cell": {"a": 9.057, "b": 8.528, "c": 4.844, "beta": 99.46}, "sites": [["Ag", "2a", 0, 0, 0], ["Zn", "4i", 0.2549, 0, 0.759], ["Zn", "8j", 0.2475, 0.3319, 0.7425], ["Al", "2d", 0, 0.5, 0.5], ["Al", "4g", 0, 0.3319, 0], ["Al", "4h", 0, 0.1644, 0.5]], "relaxed_in": "r²SCAN", "before_relaxation": {"source": "a calculated one from the Alexandria database", "space_group": "C2/m", "cell": {"a": 9.437, "b": 8.427, "c": 4.899, "beta": 99.72}, "sites": [["Ag", "2a", 0, 0, 0], ["Zn", "4i", 0.2556, 0, 0.7574], ["Zn", "8j", 0.2479, 0.3328, 0.7441], ["Al", "2d", 0, 0.5, 0.5], ["Al", "4g", 0, 0.3344, 0], ["Al", "4h", 0, 0.1675, 0.5]]}}, "notes_on_the_results": {"notes": ["No lower state came from starting with parallel spins."]}, "run_times": {"relaxation_and_ground_state": ["The learned potential PET-MAD, first guess at the structure, which DFT may not use (12 atoms): 11 s on 4 vCPUs (AMD EPYC).", "r²SCAN single point, 2 runs (12 atoms): 13 s (48 k-points, spin-polarised) and 15 s (196 k-points, light settings) on 4 vCPUs (AMD EPYC).", "r²SCAN single point, 3 runs (12 atoms): from 7 s to 9 s (both of those: 196 k-points, spin-polarised, light settings) on 16 vCPUs (AMD EPYC), summing to 25 s.", "r²SCAN relaxation, 2 runs (12 atoms): 16 s (216 k-points, 11 steps) and 22 s (500 k-points, 9 steps) on 16 vCPUs (AMD EPYC).", "r²SCAN single point with band energies (12 atoms, 256 k-points, bands at 358 k-points): 13 s on 16 vCPUs (AMD EPYC).", "Together these used 23 vCPU-minutes."]}}